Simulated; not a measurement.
{"formula": "Rb3GaSe3", "space_group": "C2/m", "property": "electric field gradients and quadrupole couplings", "method": {"name": "r²SCAN+rVV10", "program": "dft", "known_error": "In our tests on 74 crystals, 83 quadrupole couplings of various elements lay typically 10% from the measured ones, and within 25% four times in five, though small ones can be far off."}, "notes": ["The gradients are for atoms at rest. Vzz is the tensor's principal value of largest size. A coupling is the size of eQVzz/h, for the isotope's tabulated quadrupole moment Q (Stone, IAEA, INDC(NDS)-0833, 2021). A site's number counts its element's sites in the structure's order.", "The remaining notes are on the crystal's structure and ground state.", "The gap in r²SCAN+rVV10 is typically 20 to 30% too narrow, by our tests."], "caution": "Some of these results are doubtful; see the notes after them.", "structure": {"cell": {"a": 9.13, "b": 13.526, "c": 8.048, "beta": 102.56}, "sites": [["Rb", "4g", 0, 0.1756, 0], ["Rb", "4h", 0, 0.2483, 0.5], ["Rb", "4i", 0.3911, 0, 0.1495], ["Ga", "4i", 0.1666, 0, 0.6519], ["Se", "4i", 0.1033, 0, 0.3354], ["Se", "8j", 0.2088, 0.3552, 0.2236]], "relaxed_in": "r²SCAN+rVV10", "starting_structure": "a calculated one, made by putting other elements into a structure from the Materials Project or the Crystallography Open Database and relaxing it with the learned potential PET-OMat"}, "values": {"sites": {"Rb1": {"Vzz_1e21_V_per_m2": -2.09, "asymmetry": 0.11, "isotope": "87Rb", "quadrupole_coupling_size_MHz": 6.75, "highest_NQR_line_MHz": 3.38}, "Rb2": {"Vzz_1e21_V_per_m2": -3.56, "asymmetry": 0.89, "isotope": "87Rb", "quadrupole_coupling_size_MHz": 11.5, "highest_NQR_line_MHz": 6.45}, "Rb3": {"Vzz_1e21_V_per_m2": -2.82, "asymmetry": 0.59, "isotope": "87Rb", "quadrupole_coupling_size_MHz": 9.11, "highest_NQR_line_MHz": 4.82}, "Ga": {"Vzz_1e21_V_per_m2": 5.66, "asymmetry": 0.67, "Vzz_axis": "at 89° to its shortest bond (to Se)", "isotope": "69Ga", "quadrupole_coupling_size_MHz": 23.4, "highest_NQR_line_MHz": 12.5}, "Se1": {"Vzz_1e21_V_per_m2": -19.4, "asymmetry": 0.72}, "Se2": {"Vzz_1e21_V_per_m2": 24.0, "asymmetry": 0.22}}}, "ground_state": {"method": "r²SCAN+rVV10", "program": "dft", "energy_above_hull_meV_per_atom": 7, "magnetic_order": "none"}, "notes_on_the_results": {"notes": ["By Löwdin's projections, Ga's p orbital along the axis of Vzz holds 0.59 electrons, and the two across it 0.62 each on average. These counts move charge from anions to cations, so they compare only between sites with like neighbours, and to about 0.03 electron. In our tests an imbalance of under 0.2 electron followed the gradient poorly.", "Where the asymmetry is near 1, Vzz's sign and axis say little.", "The remaining notes are on the crystal's structure and ground state.", "The crystal lies 7 meV per atom above another structure of this formula, one built by analogy with a form of K₃GaSe₃, in space group P2_1/c."]}, "run_times": {"this_property": ["r²SCAN+rVV10 single point with electric field gradients (14 atoms, 96 k-points): 17 s on 16 vCPUs (Intel Xeon).", "r²SCAN+rVV10 single point (14 atoms, 96 k-points): 39 s on 16 vCPUs (Intel Xeon).", "Together these used 15 vCPU-minutes."]}}